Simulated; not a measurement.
{"formula": "Nb6Ru5Cu", "space_group": "Immm", "property": "orbital make-up of the electronic states", "method": {"name": "r²SCAN, with Löwdin's projections of the states", "program": "our DFT code", "known_error": "In our tests on 61 crystals, our DFT code and VASP agreed within 0.05 eV on a centre and 1 point on a share nine times in ten, but another choice of orbitals often changes a share by 10 to 60% of itself, and typically moves a centre by 0.1 eV, or by 0.3 for an early metal's d and 0.7 for a metal's p."}, "notes": ["Our DFT code projects the states on free atoms' orbitals, made orthogonal by Löwdin's method, and our own script averages over energy, so counts and shares are approximate.", "A shell's centre is the mean energy of the middle 80% of its filled states, over all its element's atoms, and its marks are the means around their 10% and 90% points. Its count includes its share of the bonds, so a formally empty shell has one too.", "Energies are from the Fermi level, and states are counted down to −12 eV, or −17 for Nb 4d. A shell may have gaps between its marks, so its centre is a mean and needn't be a level. Weight in a distant band can pull a mark far out, and the centre too.", "Densities of states are of both spins, and are converged to about 5%, except beside narrow peaks and in dips. Those at the Fermi level are averaged over about 0.1 eV, so beside a steep edge they take in its tail.", "The rest of the states lies in shells that aren't named, such as most elements' outer s, or in no orbital, as between the atoms. Most metals' empty p shells aren't projected on, so their neighbours' counts and shares take in part of that weight."], "values": {"filled_shells": {"Nb 4d": {"electrons_per_atom": 4.1, "centre_eV": -2.94, "lower_mark_eV": -5.0, "upper_mark_eV": -0.5}, "Ru 4d": {"electrons_per_atom": 7.3, "centre_eV": -3.11, "lower_mark_eV": -4.8, "upper_mark_eV": -1.2}, "Cu 3d": {"electrons_per_atom": 9.6, "centre_eV": -3.51, "lower_mark_eV": -4.5, "upper_mark_eV": -2.1}}, "states_at_the_fermi_level_per_eV_per_atom": 0.9, "mean_states_per_eV_per_atom_in_ranges_from_the_fermi_level": {"−1.5 to 0 eV": 0.68, "−0.3 to 0 eV": 0.83, "0 to 0.3 eV": 1.01, "0 to 1.5 eV": 1.08}, "shares_at_the_fermi_level_percent": {"Nb 4d": 56, "Ru 4d": 33, "Cu 3d": 1, "the rest": 9}, "states_at_the_fermi_level_per_eV_per_atom_of_its_element": {"Nb 4d": 1.01, "Ru 4d": 0.72, "Cu 3d": 0.16}}, "structure": {"cell": {"a": 4.238, "b": 6.959, "c": 12.735}, "sites": [["Nb", "4g", 0, 0.2459, 0], ["Nb", "8l", 0, 0.2537, 0.3338], ["Ru", "2b", 0, 0.5, 0.5], ["Ru", "4i", 0, 0, 0.1719], ["Ru", "4j", 0.5, 0, 0.3421], ["Cu", "2c", 0.5, 0.5, 0]], "relaxed_in": "r²SCAN", "starting_structure": "a calculated one from the Alexandria database"}, "ground_state": {"method": "r²SCAN", "program": "our DFT code", "energy_above_hull_meV_per_atom": 102, "magnetic_order": "none"}, "notes_on_the_results": {"notes": ["Within 1.5 eV of the Fermi level the density of states, per eV and atom and averaged over about 0.1 eV, is highest (1.27) at the upper end of that range. Within 1.5 eV of the Fermi level it is lowest (0.47) at −1.05 eV."]}, "run_times": {"this_property": ["Our DFT code, r²SCAN single point with density of states (12 atoms, 9×9×9 k-mesh, 16×16×16 k-mesh for the density of states): 82 s on 16 vCPUs (Intel Xeon)."]}}